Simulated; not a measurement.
{"formula": "Ni2NbGa", "space_group": "Fm-3m", "property": "relaxed structure and ground state", "method": {"name": "r²SCAN", "program": "dft", "in_general": "The crystal is relaxed with density functional theory in a plane-wave PAW code, using r²SCAN, a meta-GGA functional, with spin. DFT starts from a learned potential's guess (PET-MAD or PET-OMat) where that lies near the starting structure, and from the starting structure too where the guess goes far. A few collinear magnetic orders are tried wherever a moment survives, and the relaxation keeps the starting symmetry unless such an order lowers it. All this is at 0 K, for perfectly ordered crystals, without zero-point energy, spin–orbit coupling, a Hubbard U or long-range dispersion forces."}, "structure": {"cell": {"a": 5.934}, "sites": [["Ni", "8c", 0.25, 0.25, 0.25], ["Nb", "4a", 0, 0, 0], ["Ga", "4b", 0.5, 0.5, 0.5]], "relaxed_in": "r²SCAN", "starting_structure": "a calculated one from the Materials Project", "before_relaxation": {"space_group": "Fm-3m", "cell": {"a": 5.947}, "sites": [["Ni", "8c", 0.25, 0.25, 0.25], ["Nb", "4a", 0, 0, 0], ["Ga", "4b", 0.5, 0.5, 0.5]]}}, "values": {"volume_Å3_per_atom": 13.06, "density_g_per_cm3": 8.9, "formation_energy_eV_per_atom": -0.36, "cohesive_energy_eV_per_atom": 5.0, "band_gap_eV": 0.0, "magnetic_order": "none"}, "notes_on_the_results": {"notes": ["Relaxed Ni₂NbGa: space group Fm-3m, 4 atoms in the primitive cell, 13.06 Å³ per atom, 8.90 g/cm³", "Neighbours: Ni has 4 Ga at 2.57 Å, 4 Nb at 2.57 Å and 6 Ni at 2.97 Å. Nb has 8 Ni at 2.57 Å and 6 Ga at 2.97 Å. Ga has 8 Ni at 2.57 Å and 6 Nb at 2.97 Å.", "Formation energy: −0.360 eV per atom, from ferromagnetic fcc Ni (space group Fm-3m), bcc Nb (space group Im-3m) and α-Ga (space group Cmce).", "Magnetism: no moments. No lower state came from starting with parallel or opposed spins.", "Band gap (r²SCAN): none, so it is a metal. The density of states at the Fermi level, averaged over about 0.1 eV, is 0.52 per eV per atom."]}, "run_times": {"this_calculation": ["r²SCAN single point, 11 runs: from 2 s (4 atoms, 864 k-points, light settings) to 15 s (8 atoms, 432 k-points, spin-polarised, light settings) on 4 vCPUs, summing to 87 s.", "r²SCAN relaxation, 2 runs (4 atoms): 9 s (9×9×9 k-mesh, 5 steps) and 27 s (16×16×16 k-mesh, 4 steps) on 4 vCPUs.", "r²SCAN single point with band energies (4 atoms, 1,024 k-points, bands at 145 k-points): 4 s on 4 vCPUs (Intel Xeon 6975P-C).", "Together these used 8.5 vCPU-minutes."]}}